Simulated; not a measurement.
{"formula": "Al3CrS6", "space_group": "R3", "property": "orbital make-up of the electronic states", "method": {"name": "r²SCAN, with Löwdin's projections of the states", "program": "our DFT code", "known_error": "In our tests on 61 crystals, our DFT code and VASP agreed within 0.05 eV on a centre and 1 point on a share nine times in ten, but another choice of orbitals often changes a share by 10 to 60% of itself, and typically moves a centre by 0.1 eV, or by 0.3 for an early metal's d and 0.7 for a metal's p."}, "notes": ["Our DFT code projects the states on free atoms' orbitals, made orthogonal by Löwdin's method, and our own script averages over energy, so counts and shares are approximate.", "A shell's centre is the mean energy of the middle 80% of its filled states, over all its element's atoms, and its marks are the means around their 10% and 90% points. Its count includes its share of the bonds, so a formally empty shell has one too.", "Energies are from the valence-band top, and states are counted down to −17 eV. A shell may have gaps between its marks, so its centre is a mean and needn't be a level. Weight in a distant band can pull a mark far out, and the centre too.", "The shares of the highest filled and the lowest empty state are means over any states that are degenerate with them. Those within 0.3 eV can differ, since a flatter band nearby can outweigh that state.", "The rest of the states lies in shells that aren't named, such as most elements' outer s, or in no orbital, as between the atoms. Most metals' empty p shells aren't projected on, so their neighbours' counts and shares take in part of that weight.", "The remaining notes are on the crystal's structure and ground state.", "r²SCAN can choose the wrong magnetic order, or give one to a crystal that really has none."], "caution": "The crystal's structure or ground state is in some doubt; see the notes after the results.", "values": {"filled_shells": {"Al 3p": {"electrons_per_atom": 1.7, "centre_eV": null, "lower_mark_eV": null, "upper_mark_eV": -1.8}, "Cr 3d": {"electrons_per_atom": 4.7, "centre_eV": -1.77, "lower_mark_eV": -5.2, "upper_mark_eV": -0.4}, "S 3p": {"electrons_per_atom": 4.7, "centre_eV": -2.61, "lower_mark_eV": -5.5, "upper_mark_eV": -0.6}}, "shares_within_0.3_eV_of_the_valence_band_top_percent": {"S 3p": 75, "Cr 3d": 19, "Al 3p": 4, "the rest": 3}, "shares_within_0.3_eV_of_the_conduction_band_bottom_percent": {"Cr 3d": 48, "S 3p": 33, "Al 3p": 3, "the rest": 16}, "shares_of_the_highest_filled_state_percent": {"S 3p": 88, "Cr 3d": 7, "Al 3p": 4, "the rest": 2}, "shares_of_the_lowest_empty_state_percent": {"Cr 3d": 45, "S 3p": 31, "Al 3p": 3, "the rest": 20}}, "structure": {"cell": {"a": 6.009, "c": 16.947}, "sites": [["Al", "3a", 0, 0, 0], ["Al", "3a", 0, 0, 0.1782], ["Al", "3a", 0, 0, 0.4976], ["Cr", "3a", 0, 0, 0.8225], ["S", "9b", 0.0099, 0.3216, 0.0878], ["S", "9b", 0.0208, 0.6771, 0.5778]], "relaxed_in": "r²SCAN", "starting_structure": "a calculated one from the Alexandria database"}, "ground_state": {"method": "r²SCAN", "program": "our DFT code", "energy_above_hull_meV_per_atom": 38, "magnetic_order": "antiferromagnetic"}, "notes_on_the_results": {"notes": ["Part of Al 3p lies far down, among the s bands, which pull its lower mark down to −13.2 eV, and can pull its centre too, which comes out at −7.05 eV, so neither is given as a value.", "The remaining notes are on the crystal's structure and ground state.", "Without a U, the gap in r²SCAN of a compound with moments on an open d shell can be several times too narrow."]}, "run_times": {"this_property": ["Our DFT code, r²SCAN single point with density of states (20 atoms, 48 k-points, 567-point k-mesh for the density of states, spin-polarised): 3.1 min on 16 vCPUs (AMD EPYC)."]}}